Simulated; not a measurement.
{"formula": "HfTi2N", "space_group": "Cmmm", "property": "surface energy and work function", "of": {"face": "(1 1 0)", "termination": "half a plane of Hf, with Ti at 1.37 Å beneath it as cut"}, "method": {"name": "r²SCAN on a slab", "program": "dft", "known_error": "In our r²SCAN tests, work functions were 0.2 eV too low on average and up to 0.7 (37 faces of 16 crystals), and five elements' mean surface energies within 21% of measurement; compounds' are untested."}, "notes": ["The surface stress is rough: in our test on one face of a metal, it went from 0.8 to 1.9 N/m with the mesh and the thickness.", "The cut leaves half of one plane on each side, and a face that ends in a whole plane can have very different values.", "The cut breaks 40.9 Hf–Ti (3.08 to 3.24 Å), 6.8 Hf–N (2.30 Å) and 6.8 Ti–Ti (2.74 Å) bonds per nm², for the two new faces together.", "The slab is bare and stoichiometric. A learned potential (PET-OMat) chose its cut and starting positions, from which r²SCAN relaxed it. A reconstruction may have been missed, and no other thickness was tried.", "The values leave out spin–orbit coupling."], "structure": {"cell": {"a": 4.6, "b": 8.459, "c": 3.047}, "sites": [["Hf", "2a", 0, 0, 0], ["Ti", "4j", 0, 0.3385, 0.5], ["N", "2b", 0.5, 0, 0]], "relaxed_in": "r²SCAN", "starting_structure": "a calculated one, made by putting other elements into a structure from the Materials Project or the Crystallography Open Database and relaxing it with the learned potential PET-OMat", "slab": {"atoms": 32, "thickness_A": 16.2, "surface_cell": {"a": 3.05, "b": 9.63, "gamma": 90.0}}}, "values": {"surface_energy_J_per_m2": 2.48, "work_function_eV": 3.79, "tensile_surface_stress_averaged_over_directions_N_per_m": 1.5, "outer_atoms_move_out_from_slab_middle_A": {"Hf": -0.26}}, "ground_state": {"method": "r²SCAN", "program": "dft", "energy_above_hull_meV_per_atom": 0, "magnetic_order": "none"}, "notes_on_the_results": {"notes": ["Another cut of this face gives 2.54 J/m², as the mean of its two sides."]}, "run_times": {"this_property": ["The learned potential PET-OMat, first guess at the structure, which DFT may not use (4 atoms): 7 s on 4 vCPUs (Intel Xeon).", "The learned potential PET-OMat, screening and relaxations of candidate slabs, 3 runs (at most 112 atoms): from 26 s (1 face) to 1.8 min (13 faces) on 16 vCPUs, summing to 3.0 min.", "r²SCAN relaxation in a fixed cell (28 atoms, 60 k-points, cell with vacuum, 5 steps): 4 s on one H100 GPU.", "r²SCAN single point, 3 runs: from 22 s (4 atoms, 3,654 k-points) to 2.0 min (28 atoms, 126 k-points, cell with vacuum) on 4 vCPUs, summing to 2.8 min.", "r²SCAN relaxation in a fixed cell, 3 runs (cell with vacuum, 5 steps): from 21 s (16 atoms, 96 k-points) to 40 s (32 atoms, 48 k-points) on 16 vCPUs (AMD EPYC), summing to 97 s.", "r²SCAN single point, 4 runs: from 16 s (8 atoms, 1,836 k-points) to 56 s (32 atoms, 108 k-points, cell with vacuum) on 16 vCPUs (AMD EPYC), summing to 2.2 min.", "r²SCAN single point (4 atoms, 3,456 k-points): 39 s on 4 vCPUs (AMD EPYC).", "Together these used 2.1 vCPU-hours and 4 s of an H100.", "These runs were for 4 cuts of its faces together."]}}